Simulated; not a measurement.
{"formula": "La8Pd5Au", "space_group": "I-4", "property": "orbital make-up of the electronic states", "method": {"name": "r²SCAN, with Löwdin's projections of the states", "program": "our DFT code", "known_error": "In our tests on 61 crystals, our DFT code and VASP agreed within 0.05 eV on a centre and 1 point on a share nine times in ten, but another choice of orbitals often changes a share by 10 to 60% of itself, and typically moves a centre by 0.1 eV, or by 0.3 for an early metal's d and 0.7 for a metal's p."}, "notes": ["Our DFT code projects the states on free atoms' orbitals, made orthogonal by Löwdin's method, and our own script averages over energy, so counts and shares are approximate.", "A shell's centre is the mean energy of the middle 80% of its filled states, over all its element's atoms, and its marks are the means around their 10% and 90% points. Its count includes its share of the bonds, so a formally empty shell has one too.", "Energies are from the Fermi level, and states are counted down to −12 eV, or −17 for La 5d. A shell may have gaps between its marks, so its centre is a mean and needn't be a level. Weight in a distant band can pull a mark far out, and the centre too.", "Densities of states are of both spins, and are converged to about 5%, except beside narrow peaks and in dips. Those at the Fermi level are averaged over about 0.1 eV, so beside a steep edge they take in its tail.", "The rest of the states lies in shells that aren't named, such as most elements' outer s, or in no orbital, as between the atoms. Most metals' empty p shells aren't projected on, so their neighbours' counts and shares take in part of that weight.", "The d shell of La is wide enough to take in part of the neighbours' states, so its weight in the filled states and at the Fermi level can be too high.", "The f shell of La is empty in the free atom, so its count is mixed in from other states, and its weight in the filled states and at the Fermi level depends much on the projection.", "These states are calculated without spin–orbit coupling, which would split Au 5d."], "values": {"filled_shells": {"La 5d": {"electrons_per_atom": 2.1, "centre_eV": -1.94, "lower_mark_eV": -4.2, "upper_mark_eV": -0.2}, "La 4f": {"electrons_per_atom": 0.2, "centre_eV": -2.03, "lower_mark_eV": -4.1, "upper_mark_eV": -0.1}, "Pd 4d": {"electrons_per_atom": 9.2, "centre_eV": -3.62, "lower_mark_eV": -4.0, "upper_mark_eV": -3.2}, "Au 5d": {"electrons_per_atom": 9.5, "centre_eV": -5.25, "lower_mark_eV": -5.4, "upper_mark_eV": -5.0}}, "states_at_the_fermi_level_per_eV_per_atom": 1.03, "mean_states_per_eV_per_atom_in_ranges_from_the_fermi_level": {"−1.5 to 0 eV": 0.62, "−0.3 to 0 eV": 0.99, "0 to 0.3 eV": 1.16, "0 to 1.5 eV": 1.39}, "shares_at_the_fermi_level_percent": {"La 5d": 71, "La 4f": 9, "Pd 4d": 5, "Au 5d": 1, "the rest": 15}, "states_at_the_fermi_level_per_eV_per_atom_of_its_element": {"La 5d": 1.27, "La 4f": 0.16, "Pd 4d": 0.13, "Au 5d": 0.074}}, "structure": {"cell": {"a": 9.271, "c": 9.137}, "sites": [["La", "8g", 0.0568, 0.3028, 0.9318], ["La", "8g", 0.0574, 0.1858, 0.3224], ["Pd", "2a", 0, 0, 0], ["Pd", "8g", 0.128, 0.253, 0.6247], ["Au", "2c", 0, 0.5, 0.25]], "relaxed_in": "r²SCAN", "starting_structure": "a calculated one from the Alexandria database"}, "ground_state": {"method": "r²SCAN", "program": "our DFT code", "energy_above_hull_meV_per_atom": 34, "magnetic_order": "none"}, "notes_on_the_results": {"notes": ["Within 1.5 eV of the Fermi level the density of states, per eV and atom and averaged over about 0.1 eV, is highest (2.17) at the upper end of that range. Within 1.5 eV of the Fermi level it is lowest (0.19) at the lower end of that range."]}, "run_times": {"this_property": ["Our DFT code, r²SCAN single point with density of states (14 atoms, 6×6×6 k-mesh, 10×10×10 k-mesh for the density of states): 2.0 min on 16 vCPUs (Intel Xeon)."]}}